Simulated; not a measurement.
{"formula": "Cu3Sn", "space_group": "Cmcm", "property": "plasma frequency and Fermi velocity", "method": {"name": "r²SCAN", "program": "The DFT code and BoltzTraP2 26.3.1", "known_error": "In our tests on 28 metals, its plasma frequencies missed the measured ones by 13% in the median and were mostly too high, most of all in the magnets Fe and FeSn, at 1.7 and 2.6 times the measured."}, "notes": ["BoltzTraP2 interpolated the bands from 10988 irreducible k-points. The sums over the Fermi surface are at 300 K, without spin–orbit coupling. The plasma frequency is Drude's, unscreened. All electrons are taken to have one mean free path λ, which isn't calculated. Correlations that make electrons heavier are left out.", "The remaining notes are on the crystal's structure and ground state.", "r²SCAN puts grey tin, the reference for Sn, about 0.1 eV per atom too far below white tin, the metal (against the real difference in Mehl et al., arXiv:2010.07168). So a metal's formation energy can be about 0.1 eV too high for each Sn atom, as our fit to measured intermetallics also finds, with a wide scatter. That changes its energy above the hull only where elemental Sn is a competing phase."], "values": {"plasma_frequency_eV": 6.43, "rms_fermi_velocity_1e5_m_per_s": 9.53, "resistivity_times_mean_free_path_1e-16_ohm_m2": 11.8, "lowest_plasma_frequency_eV": 5.76, "highest_plasma_frequency_eV": 7.06, "resistivity_times_mean_free_path_along_best_axis_1e-16_ohm_m2": 10.0, "resistivity_times_mean_free_path_along_worst_axis_1e-16_ohm_m2": 14.4}, "structure": {"cell": {"a": 5.465, "b": 38.391, "c": 4.28}, "sites": [["Cu", "4c", 0, 0.0376, 0.25], ["Cu", "4c", 0, 0.1617, 0.25], ["Cu", "4c", 0, 0.2872, 0.25], ["Cu", "4c", 0, 0.4131, 0.25], ["Cu", "8g", 0.2373, 0.9805, 0.25], ["Cu", "8g", 0.2441, 0.6055, 0.25], ["Cu", "8g", 0.2463, 0.7307, 0.25], ["Cu", "8g", 0.2484, 0.8557, 0.25], ["Sn", "4c", 0, 0.5426, 0.25], ["Sn", "4c", 0, 0.6681, 0.25], ["Sn", "4c", 0, 0.793, 0.25], ["Sn", "4c", 0, 0.9171, 0.25]], "relaxed_in": "r²SCAN", "starting_structure": "a measured one from the Crystallography Open Database"}, "ground_state": {"method": "r²SCAN", "program": "dft", "energy_above_hull_meV_per_atom": 30, "magnetic_order": "none"}, "notes_on_the_results": {"notes": ["The plasma frequency is 7.06 eV along c, 6.41 along a and 5.76 along b, with a root mean square of 6.43.", "The resistivity times λ is 10.0 × 10⁻¹⁶ Ω m² along c, 11.8 along a and 14.4 along b, with a harmonic mean of 11.8."]}, "run_times": {"this_property": ["r²SCAN single point with band energies, 70 runs (32 atoms, 120 k-points): from 28 s (bands at 44 k-points) to 2.7 min (bands at 314 k-points) on 16 vCPUs, summing to 2.1 h.", "BoltzTraP2, band interpolation and Boltzmann transport, 5 runs (32 atoms): from 10 s (14 bands, 44 irreducible k-points) to 27 s (16 bands, 1,560 irreducible k-points) on 4 vCPUs (AMD EPYC), summing to 82 s.", "BoltzTraP2, band interpolation and Boltzmann transport, 2 runs (32 atoms, 16 bands): 61 s (4,028 irreducible k-points) and 7.0 min (10,988 irreducible k-points) on 32 vCPUs.", "Together these used 37 vCPU-hours."]}}